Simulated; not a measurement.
{"formula": "Ga2GeSe", "space_group": "I-42d", "property": "point defect", "of": {"defect": "interstitial Se"}, "method": {"name": "r²SCAN supercell at one k-point, searched from several starting structures in PBEsol, corrected for its size, and set against HSE06's band edges", "program": "VASP 6.6.1, with our DFT code for the band edges and the permittivity, and pydefect 0.10.1 for the correction", "known_error": "This sort of defect wasn't checked systematically, but donors' levels deeper than 0.1 eV were 0.4 eV from measured ones on average, and anion vacancies' 0.6 eV; formation energies were 0.5 eV off for Schottky and Frenkel pairs, nearly all in halides, and a like calculation of neutral oxygen vacancies was 0.8 eV off."}, "notes": ["Charges from +2 to −2 were calculated, in a supercell of 48 atoms whose images lie 10.7 Å apart. There, at one mean-value k-point, away from Γ, VASP relaxed 16 defect structures with PBEsol, and then, with r²SCAN, the best at each charge that the defect held. A relaxation stops, often at its first step in the second functional, once it is predicted to gain under 4 meV more in the first or 8 meV in the second, and that gain is counted. One that runs out of steps may have up to 50 meV left. The size correction (after Kumagai and Oba) uses a static permittivity of 15.5 to 16.4 by axis.", "Each charge's spin was chosen in PBEsol, at a k-point that splits degenerate levels, so a higher one may be the true one. Only its likeliest places were calculated, so a lower one may have been missed. Only the nearest neighbours are listed, so longer bonds may be left out."], "caution": "Some of these results are doubtful; see the notes after them.", "values": {"host_band_gap_eV": 1.2, "stable_charges": [2, 0], "transition_levels": [{"charges": "+2/0", "above_valence_band_eV": 0.2, "below_conduction_band_eV": 1.0}], "formation_energy_with_fermi_level_at_valence_band_top_eV": {"+2": 2.65, "+1": 3.11, "0": 3.04, "-1": 4.61, "-2": 5.57}, "formation_energy_with_fermi_level_in_mid_gap_eV": 3.04, "growth_for_these_energies": {"favours_the_defect": "most", "chemical_potentials_from_elements_at_0_K_eV": {"Se": -1.36}, "in_equilibrium_with": ["elemental Ge", "solid GaSe from the Materials Project"]}, "opposite_growth": {"chemical_potentials_from_elements_at_0_K_eV": {"Se": -1.41}, "in_equilibrium_with": ["elemental Ga", "elemental Ge"], "adds_to_formation_energy_eV": 0.05}, "capture_of_a_carrier": {"charge_before": 2, "captures": "electron", "zero_phonon_line_eV": 0.74, "relaxation_energy_eV": 0.7, "mean_phonon_energy_meV": null, "huang_rhys_factor": null, "classical_barrier_to_nonradiative_capture_eV": null, "emission_peak_if_radiative_eV": null, "emission_width_at_300_K_eV": null}}, "structure": {"cell": {"a": 5.728, "c": 11.579}, "sites": [["Ga", "8d", 0.2283, 0.25, 0.125], ["Ge", "4a", 0, 0, 0], ["Se", "4b", 0, 0, 0.5]], "relaxed_in": "r²SCAN", "starting_structure": "a calculated one from the Alexandria database"}, "ground_state": {"method": "r²SCAN", "program": "our DFT code", "energy_above_hull_meV_per_atom": 0, "magnetic_order": "none"}, "notes_on_the_results": {"notes": ["Aligned by the mean electrostatic potential, HSE06's valence-band top lies 0.15 eV below r²SCAN's, and its conduction-band bottom 0.22 eV above r²SCAN's, whose gap is 0.83 eV with the supercell's settings. Unless it is said below, a deep level stays put while those edges move, so its depth changes by that edge's shift.", "The level (+2/0) takes more than one electron at once (negative U), and there the charge +1 lies 0.27 eV higher. No negative state was found to be stable in the gap (though the crossing (0/−2) lies only 0.07 eV inside the conduction band).", "At a charge of 0, it has 3 Ga at 2.40 to 2.89 Å, 1 Se at 2.55 Å and 1 Ge at 2.87 Å, and one Se atom has moved 1.3 Å away from it. At a charge of +2, it has 2 Ga at 2.32 to 2.62 Å and 1 Ge at 2.54 Å, and one Se atom has moved 1.4 Å away from it.", "At a charge of −2 it or the atoms near it can rearrange, but the best such structure that was found misses being stable by 0.13 eV where it comes nearest: it has 3 Ga at 2.38 to 2.48 Å, and one Ge atom has moved 0.8 Å away from it.", "From its element at 0 K, whatever else that would form, it costs 1.36 eV less.", "At a charge of +2 the defect can capture an electron from the conduction-band bottom, which frees 0.74 eV. The atoms then rearrange, by 33.0 amu^½ Å in mass-weighted distance, and give 0.70 eV to phonons, so the emission peaks at 0.04 eV. Of that relaxation, 0.03 eV is the correction for the cell's size, mostly for the ions' polarisation beyond it. The motion and its forces are only those within the cell. An atom moves by 1.5 Å or more, so that distance is too long if a like site lies nearer. By the forces that set off that motion, the phonons' mean energy is 10 meV, and so the Huang–Rhys factor is 67. That makes the band 0.20 eV wide at half its height in the cold, and 0.45 eV at 300 K. The two states' parabolas cross 0.00 eV up, which is the classical barrier to capture without light. Any error in HSE06's gap passes into these energies. This capture is at the level (+2/+1), 0.46 eV above the valence-band top and 0.74 eV below the conduction-band bottom. That isn't among the levels above, since the state at a charge of +1 misses being stable by 0.27 eV where it comes nearest. In that state, with one unpaired electron and 48% of the atoms' spin on two Se and five Ge, it has 3 Ga at 2.44 to 2.86 Å, 1 Se at 2.54 Å and 1 Ge at 2.92 Å, and one Se atom has moved 1.3 Å away from it. One pair of parabolas doesn't describe so long a move, so the phonons' energy, the Huang–Rhys factor and the barrier can't be trusted. By these energies so much of what the capture frees goes to phonons that it would hardly give light, so its peak and width are only for information. In our tests in GaN, this method's emission peaks were 0.15 to 0.9 eV too low.", "That near the valence-band top, and at so high a charge, (+2/0) may not lie in the gap at all, given the error of the correction for the cell's size.", "These further numbers aren't settled. At a charge of −1 the search for a trapped hole found one that is bound by 0.98 eV, but only 14% of it lies on its leading atom.", "The remaining notes are on the crystal's structure and ground state.", "At its size, the gap in r²SCAN is typically 20 to 40% too narrow, by our tests, and can be under half the real one."]}, "run_times": {"this_property": ["Our DFT code, r²SCAN single point (8 atoms, 75 k-points): 15 s on 4 vCPUs (Intel Xeon).", "Our DFT code, HSE06 single point with band energies (8 atoms, 75 k-points, bands at 1 k-point): 26 s on 16 vCPUs (AMD EPYC).", "Our DFT code, r²SCAN single point with band energies (8 atoms, 5×5×5 k-mesh, bands at 4 k-points): 10 s on 4 vCPUs (AMD EPYC).", "Our DFT code, r²SCAN DFPT Γ-point phonons, permittivity and Born charges with their ground state (8 atoms, 147 k-points, further k-points of its own for the field's response): 79 s on 16 vCPUs (AMD EPYC).", "pydefect, finite-size charge corrections, 21 runs: 2 to 4 s each on 4 vCPUs, summing to 52 s.", "Its runs, timed or not, include those on the perfect crystal, and any on an element, but not those behind its hull of competing phases."]}}